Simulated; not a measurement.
{"formula": "MgTi2Fe8Ga", "space_group": "R3m", "property": "Bader charges", "method": {"name": "r²SCAN, with Bader's analysis of the density", "program": "our DFT code", "known_error": "In our tests on over 100 crystals, our DFT code's and VASP's mean charges of an element differed by 0.01 e in the median, and by about 0.3 e at most, in perchlorates, where our DFT code's match a calculation with all the electrons."}, "notes": ["Sites are numbered by element in the order of the structure's list, and are given only where an element's atoms differ by 0.05 e or more.", "A Bader charge is not an oxidation state: in a salt it's usually smaller, and in an alloy it also counts how the atoms share the space.", "Our own script averages the atoms' charges, and gives any maximum of the density on a bond between two like atoms of a non-metal or metalloid to those atoms.", "Electrons between the atoms, as in an electride, count as an atom's unless the density has a maximum there.", "The remaining notes are on the crystal's structure and ground state.", "r²SCAN puts the magnetic metals Cr, Fe and Co too low in energy beside many of their compounds, so one that has been made can seem unstable, most of all where that element is among its competing phases.", "r²SCAN can give a metal moments that are too large, or that the real one lacks, and can choose the wrong order."], "values": {"mean_charges_e": {"Mg": 1.57, "Ti": 1.27, "Fe": -0.51, "Ga": -0.03}, "charges_of_unlike_sites_e": {"Fe1": -0.68, "Fe2": -0.34, "Fe3": -0.56, "Fe4": -0.46}, "mean_basin_volumes_Å3": {"Mg": 5.4, "Ti": 11.0, "Fe": 14.3, "Ga": 15.1}}, "structure": {"cell": {"a": 4.804, "c": 23.537}, "sites": [["Mg", "3a", 0, 0, 0], ["Ti", "3a", 0, 0, 0.1264], ["Ti", "3a", 0, 0, 0.6234], ["Fe", "3a", 0, 0, 0.3128], ["Fe", "3a", 0, 0, 0.8128], ["Fe", "9b", 0.1658, 0.8342, 0.3966], ["Fe", "9b", 0.1664, 0.8336, 0.895], ["Ga", "3a", 0, 0, 0.5]], "relaxed_in": "r²SCAN", "starting_structure": "a calculated one, made by putting other elements into a structure from the Materials Project or the Crystallography Open Database and relaxing it with the learned potential PET-OMat"}, "ground_state": {"method": "r²SCAN", "program": "our DFT code", "energy_above_hull_meV_per_atom": 82, "magnetic_order": "ferrimagnetic"}, "run_times": {"this_property": ["Our DFT code, r²SCAN single point with Bader charges (12 atoms, 784 k-points, spin-polarised): 72 s on 16 vCPUs (AMD EPYC)."]}}